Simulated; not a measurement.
{"formula": "Sr4AlNbO8", "space_group": "P2_1/c", "property": "point defect", "of": {"defect": "N on O's site", "site": ["O", "4e", 0.049, 0.7099, 0.8747]}, "method": {"name": "DD-RSH-CAM supercell at one k-point, with the atoms held where r²SCAN left them after a search in PBEsol, and corrected for its size", "program": "VASP 6.6.1, with our DFT code for the band gap and the permittivities, and pydefect 0.10.1 for the correction", "known_error": "Four deep acceptors' levels were 0.4 to 1.2 eV deeper than measured."}, "notes": ["The exact exchange is cut off at 7.3 Å, the radius of a sphere of the supercell's volume, but the nearest images lie only 9.2 Å apart. A bond's or an ion's electrons spread over an Å or two, so they partly exchange with their own copies, which lowers the valence band, and can put a level in DD-RSH-CAM too high in the gap by perhaps 0.2 eV.", "The remaining notes are on the crystal's structure and ground state.", "In a wide-gap oxide of Ti, V, Nb, Ta, Mo or W, the gap in r²SCAN is typically 0 to 15% below the measured edge of absorption, by our tests."], "caution": "Some of these results are doubtful; see the notes after them.", "values": {"stable_charges": null, "transition_levels": null}, "structure": {"cell": {"a": 7.175, "b": 5.821, "c": 19.715, "beta": 97.55}, "sites": [["Sr", "4e", 0.0019, 0.2499, 0.3651], ["Sr", "4e", 0.2115, 0.2205, 0.5463], ["Sr", "4e", 0.3611, 0.7162, 0.7906], ["Sr", "4e", 0.4738, 0.7516, 0.0966], ["Al", "4e", 0.2321, 0.7163, 0.4428], ["Nb", "4e", 0.1609, 0.2406, 0.7111], ["O", "4e", 0.0026, 0.5108, 0.7442], ["O", "4e", 0.049, 0.7099, 0.8747], ["O", "4e", 0.1604, 0.699, 0.0219], ["O", "4e", 0.2526, 0.0844, 0.9431], ["O", "4e", 0.2885, 0.0333, 0.1617], ["O", "4e", 0.2964, 0.5097, 0.1786], ["O", "4e", 0.3212, 0.2239, 0.2948], ["O", "4e", 0.439, 0.6589, 0.9216]], "relaxed_in": "r²SCAN", "starting_structure": "a calculated one from the Materials Project"}, "ground_state": {"method": "r²SCAN", "program": "our DFT code", "energy_above_hull_meV_per_atom": 5, "magnetic_order": "none"}, "notes_on_the_results": {"notes": ["Charges from +3 to −1 were calculated, in a supercell of 112 atoms whose images lie 9.2 Å apart. There, at one mean-value k-point, away from Γ, VASP relaxed 19 defect structures with PBEsol, and then, with r²SCAN, the best at each charge that the defect held. A relaxation stops, often at its first step in the second functional, once it is predicted to gain under 4 meV more in the first or 8 meV in the second, and that gain is counted. One that runs out of steps may have up to 50 meV left. The size correction (after Kumagai and Oba) uses a static permittivity of 16 to 43 by axis. Of three sites it is on the one that is lowest at a charge of −1, by 0.98 and 1.33 eV in PBEsol. Its other charges were started only there, and on another site its levels may differ. Of the eight sites that O has, only three were calculated.", "VASP then ran DD-RSH-CAM on five of the defect's structures and on the perfect cell, with the atoms held. Those are the states that were stable in r²SCAN or might become so, and the hybrid hasn't tested any other charge. The valence-band top is the perfect cell's highest level, moved by r²SCAN's step from its k-point to the true top, and the gap of 6.2 eV is DD-RSH-CAM's by our DFT code. DD-RSH-CAM's share of exact exchange falls from 100% at short range to 28% at long range, which is the inverse of the crystal's electronic permittivity, and is half way between at 0.3 Å. Where a band edge is made of d levels whose shell isn't full, DD-RSH-CAM's gap can be far too wide: by 1 to 3 eV in the monoxides from MnO to NiO (Liu et al., 2020, J. Phys.: Condens. Matter 32, 015502). In our tests it is 0.7 eV too wide in TiO₂, whose shell is empty, and in LiCoO₂, whose cobalt has no moment, it is 6.5 eV where HSE06 gives 4.2.", "Its levels in DD-RSH-CAM aren't settled, since the exact exchange reaches too far for a supercell of this shape.", "Counting from the valence-band top, the study from r²SCAN's energies, in HSE06's gap of 4.6 eV, has (+3/+2) at 0.49 eV; (+2/0) at 1.61 eV; (0/−1) at 1.78 eV. That puts (+3/+2) 4.11 eV, (+2/0) 3.00 eV and (0/−1) 2.82 eV below HSE06's conduction-band bottom.", "These further numbers aren't settled. By DD-RSH-CAM's own states, at +3, +2, +1, 0 and −1, (+3/+2) lies 0.98 eV above the valence-band top, (+2/+1) lies 2.88 eV above the valence-band top and (+1/−1) lies 3.00 eV above the valence-band top."]}, "run_times": {"this_property": ["Our DFT code, r²SCAN DFPT permittivity and Born charges with their ground state (56 atoms, 12 k-points, further k-points of its own for the field's response): 70 s on 16 vCPUs (AMD EPYC).", "Our DFT code, RPA@r²SCAN dielectric matrix at one q-point with its ground state (56 atoms, 2 k-points, 3,405 empty bands, 100 eV screening cutoff): 8.2 min on 16 vCPUs (AMD EPYC).", "Our DFT code, DD-RSH-CAM single point (56 atoms, 8 k-points): 4.1 min on 32 vCPUs (Intel Xeon).", "Our DFT code, DD-RSH-CAM's screened stand-in single point with band energies (56 atoms, 8 k-points, bands at 1 k-point): 4.6 min on 32 vCPUs (AMD EPYC).", "Our DFT code, r²SCAN single point (56 atoms, 12 k-points): 9 s on 16 vCPUs (AMD EPYC).", "Our DFT code, HSE06 single point with band energies (56 atoms, 8 k-points, bands at 1 k-point): 3.5 min on 32 vCPUs (Intel Xeon).", "Our DFT code, r²SCAN single point with band energies (56 atoms, 24 k-points, bands at 4 k-points): 17 s on 16 vCPUs (AMD EPYC).", "Our DFT code, r²SCAN DFPT Γ-point phonons, permittivity and Born charges with their ground state (56 atoms, 12 k-points, further k-points of its own for the field's response): 4.1 min on 16 vCPUs (AMD EPYC).", "pydefect, finite-size charge corrections, 24 runs: 2 to 4 s each on 4 vCPUs, summing to 66 s.", "Its runs, timed or not, include those on the perfect crystal, and the semilocal search for the defect's structures."]}}